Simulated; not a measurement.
{"formula": "Ta3B4", "space_group": "Immm", "property": "surface energy and work function", "of": {"face": "(0 1 1)", "terminations": ["half a plane of Ta, with B at 0.58 Å beneath it as cut", "half a plane of Ta, with Ta at 0.59 Å and Ta at 1.18 Å beneath it as cut"]}, "method": {"name": "r²SCAN on a slab", "program": "dft", "known_error": "In our r²SCAN tests, work functions were 0.2 eV too low on average and up to 0.7 (37 faces of 16 crystals), and five elements' mean surface energies within 21% of measurement; compounds' are untested."}, "notes": ["The surface stress is rough: in our test on one face of a metal, it went from 0.8 to 1.9 N/m with the mesh and the thickness.", "The cut leaves half of one plane on each side, and a face that ends in a whole plane can have very different values.", "The cut breaks 55.5 Ta–B (2.36 to 2.54 Å) and 26.6 Ta–Ta (2.91 to 3.29 Å) bonds per nm², for the two new faces together.", "The slab's two sides differ, so its energy and stress are their means, and any pair of numbers is in the order of the terminations.", "The slab is bare and stoichiometric. A learned potential (PET-OMat) chose its cut and starting positions, from which r²SCAN relaxed it, with its middle held. A reconstruction may have been missed, and no other thickness was tried.", "The values leave out spin–orbit coupling."], "structure": {"cell": {"a": 3.134, "b": 3.288, "c": 13.997}, "sites": [["Ta", "2a", 0, 0, 0], ["Ta", "4j", 0.5, 0, 0.1851], ["B", "4i", 0, 0, 0.4359], ["B", "4j", 0.5, 0, 0.3663]], "relaxed_in": "r²SCAN", "starting_structure": "a measured one from the Crystallography Open Database", "slab": {"atoms": 56, "thickness_A": 12.8, "surface_cell": {"a": 3.13, "b": 14.38, "gamma": 90.0}}}, "values": {"mean_surface_energy_J_per_m2": 3.82, "work_function_eV": [4.5, 4.22], "mean_tensile_surface_stress_averaged_over_directions_N_per_m": 3.3, "outer_atoms_move_out_from_slab_middle_A": [{"Ta": -0.12}, {"Ta": -0.09}]}, "ground_state": {"method": "r²SCAN", "program": "dft", "energy_above_hull_meV_per_atom": 0, "magnetic_order": "none"}, "notes_on_the_results": {"notes": ["Another cut of this face gives 3.7 J/m², as the mean of its two sides."]}, "run_times": {"this_property": ["The learned potential PET-OMat, first guess at the structure, which DFT may not use (7 atoms): 16 s on 4 vCPUs (Intel Xeon).", "The learned potential PET-OMat, screening and relaxations of candidate slabs, 3 runs (at most 112 atoms): from 20 s (1 face) to 2.7 min (14 faces) on 16 vCPUs (AMD EPYC), summing to 3.5 min.", "r²SCAN relaxation in a fixed cell, 4 runs (cell with vacuum): from 25 s (14 atoms, 132 k-points, 4 steps) to 13 min (56 atoms, 36 k-points, 7 steps) on 16 vCPUs, summing to 19 min.", "r²SCAN single point, 8 runs: from 10 s (14 atoms, 306 k-points, cell with vacuum) to 2.6 min (56 atoms, 72 k-points, cell with vacuum) on 16 vCPUs, summing to 6.1 min.", "Together these used 7.7 vCPU-hours.", "These runs were for 4 cuts of its faces together."]}}